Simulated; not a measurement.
{"formula": "Ba2Au2In", "space_group": "Cmmm", "property": "relaxed structure and formation energy", "method": {"name": "r²SCAN", "program": "dft", "known_error": "On alloys and other crystals with few anions or none in our tests, it missed measured formation enthalpies by 0.05 eV per atom and volumes by 1.5% on average. Its competing phases and elements may have used any of our builds. Put on one zero, their energies agreed within 0.13 meV per atom in nine of ten, but about one magnetic run in fifty ended in another state."}, "notes": ["A learned potential took the relaxation's first steps, and DFT finished it. No distortion of lower symmetry was looked for, except any that an order of spins or orbitals brings, so the crystal may be unstable against one.", "The values with spin–orbit coupling rest on a further run, with no atom moved. All the others leave it out.", "The hull is built from a list of measured and predicted phases of these elements, in the same method. Most of those were relaxed by a learned potential and then loosely by DFT, which in a few left the potential's cell as it was.", "In our tests the cohesive energies of 22 transition metals missed by 0.4 eV per atom on average, and a compound carries its elements' errors in proportion.", "The states at the Fermi level are averaged over about 0.1 eV.", "The formation energy is relative to bcc Ba, fcc Au and tetragonal In."], "structure": {"cell": {"a": 4.666, "b": 15.745, "c": 4.322}, "sites": [["Ba", "4i", 0, 0.1295, 0], ["Au", "4j", 0, 0.3067, 0.5], ["In", "2c", 0.5, 0, 0.5]], "relaxed_in": "r²SCAN", "before_relaxation": {"source": "a calculated one from the Alexandria database", "space_group": "Cmmm", "cell": {"a": 4.666, "b": 15.994, "c": 4.379}, "sites": [["Ba", "4i", 0, 0.1294, 0], ["Au", "4j", 0, 0.3064, 0.5], ["In", "2c", 0.5, 0, 0.5]]}}, "values": {"formation_energy_eV_per_atom": -0.727, "energy_above_hull_meV_per_atom": 30, "cohesive_energy_eV_per_atom": 3.39, "band_gap_eV": 0.0, "states_at_fermi_level_per_eV_per_atom": 0.63, "unenhanced_sommerfeld_coefficient_mJ_per_K2_per_mol_of_atoms": 1.48, "density_g_per_cm3": 8.19, "volume_Å3_per_atom": 31.75, "magnetic_order": "none", "formation_energy_with_spin_orbit_eV_per_atom": -0.718, "band_gap_with_spin_orbit_eV": 0.0, "states_at_fermi_level_with_spin_orbit_per_eV_per_atom": 0.64, "dimensions_of_bonding": 3, "is_polar": false, "nearest_neighbours_Å": {"Au–Au": 2.94, "Au–In": 3.04, "Ba–Au": 3.33}, "neighbours": {"Ba": "6 Au (4 at 3.33 and 2 at 3.53 Å), 4 In at 3.78 Å and 1 Ba at 4.08 Å", "Au": "2 Au at 2.94 Å, 1 In at 3.04 Å and 6 Ba (4 at 3.33 and 2 at 3.53 Å)", "In": "2 Au at 3.04 Å (180° apart) and 8 Ba at 3.78 Å"}, "lowest_mixture_of_other_formulas": [{"formula": "Ba3Au5", "space_group": "Cmcm", "share_of_atoms": 0.4, "formation_energy_eV_per_atom": -0.81, "structure_is_by_analogy": true}, {"formula": "BaAu", "space_group": "Pnma", "share_of_atoms": 0.3, "formation_energy_eV_per_atom": -0.789, "structure_is_from": "the Materials Project"}, {"formula": "BaIn2", "space_group": "Imma", "share_of_atoms": 0.3, "formation_energy_eV_per_atom": -0.655, "structure_is_from": "the Materials Project"}], "energy_above_that_mixture_meV_per_atom": 30}, "notes_on_the_results": {"notes": ["Another structure of this formula, one from Alexandria in space group C2/c, lies 2 meV per atom below the crystal, which counts as a tie, and its volume is about 4% smaller.", "No lower state came from starting with parallel spins."]}, "run_times": {"relaxation_and_ground_state": ["The learned potential PET-MAD, first guess at the structure, which DFT may not use (5 atoms): 11 s on 4 vCPUs (AMD EPYC).", "r²SCAN single point, 5 runs (5 atoms): from 7 s (224 k-points, light settings) to 18 s (576 k-points) on 4 vCPUs, summing to 65 s.", "r²SCAN relaxation (5 atoms, 280 k-points, 5 steps): 20 s on 4 vCPUs (Intel Xeon).", "r²SCAN single point with band energies (5 atoms, 280 k-points, bands at 262 k-points): 8 s on 16 vCPUs (AMD EPYC).", "r²SCAN single point with density of states (5 atoms, 140 k-points, 1,120-point k-mesh for the density of states): 20 s on 4 vCPUs (Intel Xeon).", "r²SCAN+SOC single point with density of states (5 atoms, 140 k-points, 1,120-point k-mesh for the density of states): 22 s on 16 vCPUs (AMD EPYC).", "Together these used 16 vCPU-minutes."]}}